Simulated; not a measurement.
{"material": "amorphous SiO₂/largely crystalline HfO₂ with an oxide layer of 50% Ce and 50% Cs, at 3.6×10¹⁴ cations/cm²", "family": "thinner and thicker dipole layers between amorphous silica and largely crystalline hafnia", "design": {"dopant": "Ce", "codopant": "Cs", "share": 50, "cations": 4}, "added_cations_1e14_per_cm2": {"Ce": 1.81, "Cs": 1.81}, "method": "Learned potentials made this structure. NEP89 quenched the two films, and PET-MAD relaxed them, and then, with every mass set to 25 u, melted the middle of the stack at 5000 K, held it at 3200 K for 4.5 ps, cooled it to 1400 K in 9 ps and then to 100 K, and relaxed it. r²SCAN at 500 eV (PAW, Γ point, dipole correction) then relaxed it for up to 12 steps, towards 0.12 eV/Å. Atoms tagged 0 stayed where the potentials put them, and those tagged 2 moved as one body. The undoped stacks' and crystalline oxides' values were calculated beforehand in the DFT code, with the same PAW files. A threshold shift is the vacuum step of a blank, which is the same stack with a layer of HfO₂, less this stack's. The blank's layer has as many cations as this one. What HSE06 adds to the blank is taken from a blank with eight. No cell was tested for whether bonds still join the silica to the hafnia.", "check_against_measurements": "At this dose the method failed its check. With La, Al and Y, mean shifts from the blank were 0.165 V off, where predicting no shift gives 0.166, though the three came out in the measured order. From the stack with no layer, which wasn't the check's zero, they were 0.05 V off. The measured values were interpolated or scaled from other doses, and the other elements and quantities are unchecked at this one. No measured shift was compared for Ce. No measured shift was compared for Cs.", "limits": "There is no silicon channel, gate metal or fixed charge, and the layer was put at the interface by hand. The potentials have no explicit long-range electrostatics. PET-MAD's energies favour large dipoles more than r²SCAN's do, so it probably exaggerates differences between layers. The slab's free faces can set its gap. The melt's height is fixed by an assumed volume for each oxide, which the added thickness mostly repeats.", "note": "This is one small glass. Its step scatters from glass to glass by 0.6 to 1.2 V, depending on the layer, so only the mean of many is a prediction. A state's shares are as the DFT code divides it among the atoms, and another division would give other shares.", "zero_of_the_shifts": "The blank only adds HfO₂ to HfO₂, which should shift nothing, yet its vacuum step lies 0.21 ± 0.05 V from that of the stack with no layer, for an unknown cause. So the zero of these shifts is unsure by about that much, and those from the blank were mostly more negative than the measured ones.", "threshold_shift_of_all_cells_V": {"mean": -0.886, "standard_error": 0.075, "cells": 119, "mean_from_the_stack_with_no_layer": -0.658}, "r2SCAN": {"vacuum_step_hafnia_less_silica_eV": -1.46, "slab_gap_eV": 1.043, "highest_filled_state_shares": {"O": 0.95, "Si": 0.03, "Hf": 0.02, "Cs": 0.0, "Ce": 0.0}, "lowest_empty_state_shares": {"O": 0.05, "Si": 0.0, "Hf": 0.0, "Cs": 0.0, "Ce": 0.95}, "threshold_shift_V": 0.8, "largest_force_left_eV_per_angstrom": 0.325, "dopants": {"Ce": {"effective_coordination_number": 5.06, "oxygen_bond_angstrom": 2.245, "share_of_its_oxygens_on_Si": 0.44, "share_of_its_oxygens_on_Hf": 0.67}, "Cs": {"effective_coordination_number": 9.28, "oxygen_bond_angstrom": 3.239, "share_of_its_oxygens_on_Si": 0.74, "share_of_its_oxygens_on_Hf": 0.47}}, "Si_O_Si_bridges": 44, "oxygens_on_one_Si": 9, "O_O_bonds": 0}, "structure_from_the_learned_potentials": {"cell_angstrom": [10.5, 10.5, 28.0], "elements": "O O Si O O Si O O O O Si Si O Si O O Si Si Si O Si O O O Si Si O O O O Si Si O O O O Si O O O O O Si O Si Si O Si O O O O Si O O O O O O O O Si O Si Si Si O O Si O O O O O Hf O O O O O O Hf Hf Hf Hf O Hf Hf O O O O O O O Hf O Hf O O O O O O Hf O Hf Hf O O Hf O Hf O O O O O Hf Hf Hf O O Hf O O O Hf O O O Hf Hf O O Hf O O O O Hf Hf O O Cs O Ce O Cs O O Ce O", "tags": "100111001101111001110010100101000110100000010100001100010110011111110101211221212111122111112222212112211222112221221111111122221112212212112222111111111", "positions_angstrom": [[9.237, 6.528, 11.626], [4.109, 6.675, 7.296], [1.584, 4.051, 7.819], [8.373, 9.826, 12.573], [6.906, 5.624, 11.217], [1.494, 4.348, 10.927], [2.352, 7.379, 5.543], [8.678, 5.124, 7.436], [3.174, 2.182, 9.758], [8.746, 3.493, 9.517], [1.629, 8.667, 6.264], [8.163, 5.42, 12.181], [0.531, 8.048, 12.689], [1.724, 8.77, 9.474], [6.6, 0.791, 11.323], [1.655, 8.47, 7.89], [7.398, 9.168, 8.352], [4.021, 7.733, 11.539], [8.018, 0.073, 11.174], [2.766, 3.788, 11.764], [3.836, 0.393, 6.121], [2.869, 3.189, 7.351], [3.61, 7.106, 12.977], [0.127, 3.354, 7.655], [0.665, 4.918, 15.568], [7.943, 5.652, 6.072], [7.91, 9.407, 5.252], [0.34, 8.139, 10.094], [6.96, 10.434, 7.432], [2.81, 8.195, 10.526], [5.672, 6.67, 7.716], [6.789, 10.482, 5.811], [5.194, 10.15, 5.571], [1.985, 10.39, 9.467], [4.958, 8.992, 11.921], [5.534, 3.272, 6.478], [0.225, 7.148, 11.387], [0.074, 8.82, 5.776], [6.182, 8.06, 8.412], [6.534, 6.389, 6.385], [7.602, 4.289, 5.2], [2.514, 9.981, 5.869], [3.943, 3.288, 6.122], [4.543, 0.037, 10.192], [9.007, 8.393, 5.978], [5.15, 0.184, 11.815], [3.984, 0.674, 7.727], [2.973, 6.073, 6.29], [8.116, 2.613, 7.103], [3.692, 1.853, 5.367], [0.339, 3.228, 11.133], [1.789, 4.466, 9.36], [9.042, 3.619, 7.951], [3.614, 4.779, 5.468], [7.008, 1.477, 5.167], [4.608, 6.498, 10.654], [8.846, 6.849, 5.425], [1.17, 5.84, 11.408], [8.545, 3.844, 12.075], [8.65, 8.45, 7.576], [5.913, 5.393, 8.684], [3.438, 0.662, 9.253], [9.09, 1.328, 10.991], [9.255, 2.936, 10.947], [3.891, 2.838, 11.056], [5.629, 5.313, 10.302], [7.962, 5.836, 13.737], [5.114, 3.812, 10.643], [7.038, 2.917, 5.937], [7.939, 9.641, 9.814], [1.665, 5.462, 7.041], [4.213, 1.628, 12.08], [0.354, 5.961, 22.827], [0.789, 1.114, 15.429], [4.358, 5.176, 17.627], [7.994, 7.702, 20.818], [5.274, 0.707, 21.013], [9.242, 1.012, 17.253], [8.038, 2.451, 22.772], [1.049, 6.163, 18.756], [0.348, 2.461, 22.832], [1.409, 9.958, 16.267], [2.652, 7.65, 18.776], [10.047, 7.547, 17.755], [3.311, 7.027, 14.926], [0.347, 9.464, 22.833], [6.746, 4.202, 22.4], [7.268, 7.404, 18.909], [5.545, 0.211, 13.522], [8.039, 7.35, 17.079], [10.43, 3.893, 14.578], [6.39, 5.54, 18.132], [7.994, 4.2, 20.814], [8.038, 9.447, 22.778], [5.273, 4.207, 21.01], [1.496, 7.712, 22.404], [0.024, 0.709, 21.016], [1.195, 4.182, 18.836], [2.744, 7.718, 20.817], [4.929, 5.356, 15.628], [3.091, 3.774, 18.156], [7.994, 0.699, 20.82], [5.273, 7.71, 21.012], [9.846, 3.102, 19.083], [4.949, 9.538, 17.1], [0.021, 7.712, 21.017], [4.158, 2.458, 21.299], [6.744, 7.702, 22.403], [7.063, 2.221, 18.689], [6.566, 0.141, 16.474], [1.494, 0.712, 22.407], [8.043, 5.946, 22.773], [9.409, 2.456, 21.301], [7.628, 8.386, 14.671], [5.597, 2.455, 22.827], [2.79, 9.463, 22.777], [3.94, 9.147, 18.949], [3.216, 6.758, 17.069], [8.061, 3.922, 18.487], [7.754, 0.388, 18.256], [9.614, 2.345, 15.716], [1.178, 8.799, 18.018], [10.041, 8.904, 16.076], [7.226, 10.382, 14.372], [2.745, 4.21, 20.814], [2.795, 5.962, 22.768], [2.792, 2.465, 22.775], [9.411, 5.956, 21.301], [8.35, 3.842, 16.581], [0.736, 3.994, 16.934], [8.964, 6.07, 19.118], [9.407, 9.459, 21.304], [6.743, 0.702, 22.404], [9.014, 8.991, 18.954], [5.601, 5.956, 22.824], [4.162, 5.959, 21.295], [4.057, 6.166, 19.305], [0.023, 4.207, 21.016], [5.064, 8.056, 15.784], [3.317, 0.011, 16.607], [1.499, 4.209, 22.402], [4.157, 9.459, 21.302], [5.596, 9.455, 22.83], [2.744, 0.716, 20.82], [1.132, 0.527, 12.457], [6.434, 9.181, 18.574], [6.828, 6.358, 15.556], [2.041, 8.548, 15.025], [3.546, 2.533, 14.898], [8.404, 1.45, 14.5], [2.095, 5.42, 14.995], [9.652, 7.846, 14.286], [10.334, 6.299, 15.983]]}, "structure_after_r2SCAN": {"cell_angstrom": [10.5, 10.5, 28.0], "elements": "O O Si O O Si O O O O Si Si O Si O O Si Si Si O Si O O O Si Si O O O O Si Si O O O O Si O O O O O Si O Si Si O Si O O O O Si O O O O O O O O Si O Si Si Si O O Si O O O O O Hf O O O O O O Hf Hf Hf Hf O Hf Hf O O O O O O O Hf O Hf O O O O O O Hf O Hf Hf O O Hf O Hf O O O O O Hf Hf Hf O O Hf O O O Hf O O O Hf Hf O O Hf O O O O Hf Hf O O Cs O Ce O Cs O O Ce O", "tags": "100111001101111001110010100101000110100000010100001100010110011111110101211221212111122111112222212112211222112221221111111122221112212212112222111111111", "positions_angstrom": [[9.195, 6.546, 11.621], [4.109, 6.675, 7.296], [1.584, 4.051, 7.819], [8.712, 9.652, 12.484], [6.863, 5.686, 11.128], [1.455, 4.294, 10.918], [2.352, 7.379, 5.543], [8.678, 5.124, 7.436], [3.158, 2.159, 9.748], [8.733, 3.485, 9.513], [1.629, 8.667, 6.264], [8.069, 5.47, 12.145], [0.534, 7.928, 12.728], [1.697, 8.755, 9.464], [6.61, 0.426, 11.863], [1.655, 8.47, 7.89], [7.398, 9.168, 8.352], [3.966, 7.646, 11.483], [8.047, -0.029, 11.264], [2.743, 3.748, 11.741], [3.836, 0.393, 6.121], [2.869, 3.189, 7.351], [3.461, 7.202, 12.947], [0.127, 3.354, 7.655], [0.1, 5.114, 15.355], [7.943, 5.652, 6.072], [7.91, 9.407, 5.252], [0.317, 8.145, 10.115], [6.96, 10.434, 7.432], [2.802, 8.14, 10.449], [5.672, 6.67, 7.716], [6.789, 10.482, 5.811], [5.194, 10.15, 5.571], [2.005, 10.369, 9.485], [5.02, 8.831, 11.719], [5.534, 3.272, 6.478], [0.213, 7.111, 11.387], [0.074, 8.82, 5.776], [6.182, 8.06, 8.412], [6.534, 6.389, 6.385], [7.602, 4.289, 5.2], [2.514, 9.981, 5.869], [3.943, 3.288, 6.122], [4.596, 0.062, 10.18], [9.007, 8.393, 5.978], [4.99, 0.042, 11.844], [3.984, 0.674, 7.727], [2.973, 6.073, 6.29], [8.116, 2.613, 7.103], [3.692, 1.853, 5.367], [0.28, 3.194, 11.16], [1.783, 4.422, 9.363], [9.042, 3.619, 7.951], [3.614, 4.779, 5.468], [7.008, 1.477, 5.167], [4.462, 6.324, 10.688], [8.846, 6.849, 5.425], [1.122, 5.791, 11.357], [8.444, 3.896, 12.045], [8.65, 8.45, 7.576], [5.913, 5.393, 8.684], [3.444, 0.65, 9.248], [8.923, 1.356, 11.061], [9.183, 2.952, 10.968], [3.891, 2.818, 11.032], [5.586, 5.268, 10.271], [7.713, 6.006, 13.632], [5.137, 3.752, 10.605], [7.038, 2.917, 5.937], [7.853, 9.688, 9.834], [1.665, 5.462, 7.041], [4.267, 1.636, 12.043], [-0.24, 6.12, 22.552], [0.253, 1.301, 15.163], [3.838, 5.295, 17.397], [7.4, 7.861, 20.543], [4.68, 0.866, 20.738], [8.728, 1.138, 17.016], [7.445, 2.61, 22.498], [0.48, 6.299, 18.597], [-0.245, 2.62, 22.557], [0.843, 10.211, 16.15], [2.066, 7.75, 18.508], [9.455, 7.726, 17.519], [2.73, 7.224, 14.783], [-0.247, 9.623, 22.558], [6.152, 4.361, 22.125], [6.637, 7.579, 18.663], [4.858, -0.057, 13.563], [7.433, 7.618, 16.846], [9.883, 4.052, 14.394], [5.872, 5.694, 17.873], [7.4, 4.359, 20.54], [7.444, 9.606, 22.504], [4.679, 4.366, 20.735], [0.902, 7.871, 22.129], [-0.57, 0.868, 20.741], [0.674, 4.326, 18.618], [2.15, 7.877, 20.542], [4.438, 5.538, 15.405], [2.621, 3.88, 17.964], [7.4, 0.858, 20.545], [4.679, 7.869, 20.737], [9.3, 3.277, 18.799], [4.353, 9.784, 16.96], [-0.572, 7.871, 20.742], [3.564, 2.617, 21.024], [6.151, 7.862, 22.128], [6.537, 2.402, 18.441], [6.029, 0.315, 16.275], [0.9, 0.871, 22.132], [7.449, 6.105, 22.498], [8.816, 2.615, 21.026], [7.082, 8.531, 14.398], [5.003, 2.614, 22.552], [2.196, 9.622, 22.502], [3.353, 9.272, 18.713], [2.556, 6.747, 16.829], [7.515, 4.102, 18.213], [7.256, 0.549, 18.086], [9.056, 2.465, 15.452], [0.599, 8.938, 17.822], [9.508, 9.072, 15.826], [6.64, 10.496, 14.324], [2.151, 4.369, 20.539], [2.201, 6.121, 22.493], [2.198, 2.624, 22.501], [8.818, 6.115, 21.026], [7.816, 3.98, 16.319], [0.309, 4.217, 16.709], [8.364, 6.274, 18.838], [8.814, 9.618, 21.03], [6.149, 0.861, 22.129], [8.449, 9.222, 18.747], [5.007, 6.115, 22.549], [3.568, 6.118, 21.02], [3.554, 6.347, 19.029], [-0.57, 4.366, 20.741], [4.478, 8.204, 15.799], [2.73, 0.313, 16.517], [0.905, 4.368, 22.127], [3.563, 9.618, 21.028], [5.002, 9.614, 22.556], [2.15, 0.875, 20.546], [1.168, 0.402, 12.391], [5.87, 9.414, 18.4], [6.288, 6.614, 15.291], [1.594, 8.832, 14.953], [2.996, 2.763, 14.738], [7.836, 1.569, 14.255], [1.457, 5.679, 14.671], [9.256, 8.05, 13.977], [9.752, 6.469, 15.813]]}, "run_times": ["melt and quench of 2 cells with the learned potential PET-MAD, 64 runs (153 atoms): 3,071 to 5,132 s each on 4 vCPUs (AMD EPYC, Intel Xeon).", "r²SCAN relaxation, 125 runs (153 atoms): 310 to 4,930 s each on 16 vCPUs (AMD EPYC, Intel Xeon).", "HSE06 single point, 4 runs (153 atoms): 398 to 984 s each on 16 vCPUs (AMD EPYC, Intel Xeon).", "r²SCAN relaxation, with no result as it passed its time limit: 21,604 s on 16 vCPUs (AMD EPYC)."]}